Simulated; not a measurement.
{"formula": "CaAu2O4", "space_group": "I4_1/a", "property": "point defect", "of": {"defect": "C on O's site"}, "method": {"name": "r²SCAN supercell at one k-point, searched from several starting structures in PBEsol, corrected for its size, and set against HSE06's band edges", "program": "VASP 6.6.1, with our DFT code for the band edges and the permittivity, and pydefect 0.10.1 for the correction", "known_error": "Twenty-four acceptors' levels were 0.26 eV from measured ones on average, and mostly too deep; formation energies were 0.5 eV off for Schottky and Frenkel pairs, nearly all in halides, and a like calculation of neutral oxygen vacancies was 0.8 eV off."}, "notes": ["Charges from +2 to −2 were calculated, in a supercell of 70 atoms whose images lie 10.1 Å apart. There, at one mean-value k-point, away from Γ, VASP relaxed 16 defect structures with PBEsol, and then, with r²SCAN, the best at each charge that the defect held. A relaxation stops, often at its first step in the second functional, once it is predicted to gain under 4 meV more in the first or 8 meV in the second, and that gain is counted. One that runs out of steps may have up to 50 meV left. The size correction (after Kumagai and Oba) uses a static permittivity of 9.5 to 11.8 by axis.", "The remaining notes are on the crystal's structure and ground state.", "The measured crystal that matches it was made under high pressure, and may be only metastable at normal pressure.", "In our tests on compounds of Rh, Ir, Pd, Pt or Au with oxygen or a halogen, the gap in r²SCAN was typically 30 to 50% narrower than HSE06's, which may itself be too wide.", "With spin–orbit coupling a gap in r²SCAN is usually too narrow, so it needn't be nearer the real one than the gap without."], "caution": "Some of these results are doubtful; see the notes after them.", "values": {"host_band_gap_eV": 3.35, "stable_charges": null, "transition_levels": [{"charges": "+1/0", "above_valence_band_eV": null, "below_conduction_band_eV": null}, {"charges": "0/-1", "above_valence_band_eV": 2.62, "below_conduction_band_eV": 0.73}, {"charges": "-1/-2", "above_valence_band_eV": null, "below_conduction_band_eV": null}], "formation_energy_with_fermi_level_at_valence_band_top_eV": {"+1": null, "0": 7.08, "-1": 9.7, "-2": 12.81}, "formation_energy_with_fermi_level_in_mid_gap_eV": 7.08, "growth_for_these_energies": {"chemical_potentials_from_elements_at_0_K_eV": {"C": -4.25, "O": -0.74}, "in_equilibrium_with": ["elemental Au", "solid CaO from the Materials Project", "solid CaCO₃ from the Materials Project"]}, "unpaired_electrons": {"+1": 1, "0": 0, "-1": 1, "-2": 0}}, "structure": {"origin_choice": 2, "cell": {"a": 6.012, "c": 10.07}, "sites": [["Ca", "4a", 0, 0.25, 0.125], ["Au", "8d", 0, 0, 0.5], ["O", "16f", 0.1564, 0.0445, 0.3256]], "relaxed_in": "r²SCAN", "starting_structure": "a measured one from the Crystallography Open Database"}, "ground_state": {"method": "r²SCAN", "program": "our DFT code", "energy_above_hull_meV_per_atom": 0, "magnetic_order": "none"}, "notes_on_the_results": {"notes": ["Aligned by the mean electrostatic potential, HSE06's valence-band top lies 0.92 eV below r²SCAN's, and its conduction-band bottom 0.44 eV above r²SCAN's, whose gap is 1.99 eV with the supercell's settings. These values leave out spin–orbit coupling, which narrows the ground state's gap by 0.15 eV. Unless it is said below, a deep level stays put while those edges move, so its depth changes by that edge's shift.", "At a charge of +1 the hole has a wide orbital made of the band's own states, so that hole's energy is counted from the valence-band top, and moves with it from r²SCAN to HSE06.", "At a charge of −2, it has 1 O at 1.22 Å and 2 Au at 1.94 to 2.00 Å, where O had 2 Au at 2.01 Å and 2 Ca at 2.46 to 2.55 Å (of which 2 Ca are now 2.92 to 3.00 Å away), and lies 0.4 Å off the site, and one O atom has moved 2.8 Å towards the defect's site. At a charge of −1, with one unpaired electron and 76% of the atoms' spin on two Au and two O, it has 1 O at 1.22 Å and 2 Au at 1.95 to 1.99 Å, where O had 2 Au at 2.01 Å and 2 Ca at 2.46 to 2.55 Å (of which 2 Ca are now 2.92 to 3.03 Å away), and lies 0.3 Å off the site, and one O atom has moved 2.8 Å towards the defect's site. At a charge of 0, it has 1 O at 1.21 Å and 2 Au at 1.96 to 1.99 Å, where O had 2 Au at 2.01 Å and 2 Ca at 2.46 to 2.55 Å (of which 2 Ca are now 2.89 to 3.08 Å away), and lies 0.3 Å off the site, and one O atom has moved 2.8 Å towards the defect's site. At a charge of +1, with one unpaired electron and 54% of the atoms' spin on two O and one Au, it has 1 O at 1.21 Å and 2 Au at 1.97 Å, where O had 2 Au at 2.01 Å and 2 Ca at 2.46 to 2.55 Å (of which 2 Ca are now 2.92 to 3.18 Å away), and lies 0.4 Å off the site, and one O atom has moved 2.6 Å towards the defect's site.", "By these energies the crystal can't form from O₂ at 1000 K and 1 bar (−1.10 eV for O), so the growth that needs the least of that gas is taken, whether or not it is the best.", "That near the conduction-band bottom, and at so high a charge, (−1/−2) may not lie in the gap at all, given the error of the correction for the cell's size. Not every starting structure settled in the search for a distortion that traps a hole at a charge of −2, so a lower state at a charge of −1 may have been missed.", "This method gives each carrier all of its band edge's move from r²SCAN to HSE06, or none of it, though a carrier may really take a part. Carriers in a wide orbital are given all of it, which raises the calculated state by 1.8 eV at a charge of +2 and 0.9 eV at +1, and may be too much. So the energy at a charge of +2 or +1 turns on that, and isn't settled. That leaves the list of stable charges and the level (+1/0) unsettled.", "At a charge of −1 the search for a trapped hole found one that is bound, but its level reached the gap's other edge, where this method can't follow it.", "These numbers aren't settled, and are only for information. With the Fermi level at the valence-band top, the formation energy came out at 7.14 eV at a charge of +2 and 6.89 eV at +1. Counted from the valence-band top, the runs put the level (+1/0) at 0.19 eV.", "The level (−1/−2) lies inside r²SCAN's own conduction band, and would leave the gap if it moved with that edge to HSE06's. Only the nearest neighbours are listed, so longer bonds may be left out. HSE06 often makes so wide a gap too narrow, by a few tenths of an eV or, in the widest, by over 2 eV, so levels may lie further from one edge or both than is given, and one just inside the true gap may be missed. The edges' error also passes into the formation energies of charged states, and of those with a shallow or localised carrier.", "At one or more charges, the potentials at the distant atoms, on which the correction for the supercell's size is aligned, disagree among themselves. So that correction is unusually uncertain there, and the values that it's likeliest to spoil aren't given.", "With two or more holes, this defect may have a lower structure than the search found, since the atoms around it can then bond or move in more ways than were tried. So the values that this is likeliest to change aren't given, and the others are for the structures that were found."]}, "run_times": {"this_property": ["Our DFT code, r²SCAN single point (14 atoms, 4×4×4 k-mesh): 8 s on 4 vCPUs (AMD EPYC).", "Our DFT code, HSE06 single point with band energies (14 atoms, 4×4×4 k-mesh, bands at 1 k-point): 33 s on 16 vCPUs (AMD EPYC).", "Our DFT code, r²SCAN single point with band energies (14 atoms, 5×5×5 k-mesh, bands at 4 k-points): 9 s on 4 vCPUs (AMD EPYC).", "Our DFT code, r²SCAN DFPT Γ-point phonons, permittivity and Born charges with their ground state (14 atoms, 75 k-points, further k-points of its own for the field's response): 26 s on 16 vCPUs (AMD EPYC).", "pydefect, finite-size charge corrections, 20 runs: 2 to 3 s each on 4 vCPUs, summing to 42 s.", "Its runs, timed or not, include those on the perfect crystal, and any on an element, but not those behind its hull of competing phases."]}}